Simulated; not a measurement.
{"material": "Sr on CdSe(0001)", "family": "semiconductors under one contact", "design": {"semiconductor": "CdSe", "face": "(0001)", "contact": "Sr"}, "name": "Sr on CdSe(0001)", "semiconductor": "CdSe", "semiconductor_face": "(0001)", "contact": "Sr", "contact_structure": "fcc", "contact_space_group": "Fm-3m", "spin": "none, so any magnetic order is left out", "terminating_element": null, "segregated_element": null, "method": "Periodic cells of alternating semiconductor and contact, each with two interfaces and its own orientation of the contact, which takes the strain. The learned potential PET-MAD chose each cell's endings and arrangement. Our DFT code then relaxed all but the semiconductor's middle in r²SCAN (PAW, 480 eV). A barrier joins r²SCAN's Fermi level to the bulk's HSE06 band edges through the electrostatic potential in that middle, with spin–orbit coupling in the valence edge. It is the named face's, and the interface energy is the mean of that face's and the opposite one's. The interface energy is against the bulk semiconductor and the strained contact, whose strain energy is the learned potential's, at the chemical potentials given, which are in the middle of any range that is left free, and against the pure element for any added atoms. That with no reservoir has each cell at the potentials that favour it least, of those that the two crystals allow. A relaxation has settled once its forces are under 0.12 eV/Å and the next step promises under 0.03 eV, or once they are under 0.35 eV/Å and two steps have gained under 0.03 eV.", "check_against_measurements": {"summary": "The calculated electron barriers were compared with 84 published values, for cleanly laid metals and a few silicides on 16 semiconductors, and their difference between two semiconductors under one contact was 0.42 eV off (root mean square), or 0.38 eV without two partly finished cases. Diamond, SiC, GaN and ZnO were then set aside, as their barriers had been 0.6 to 1.2 eV off in separate checks of changing the contact, and on the other eleven it was 0.30 eV off, against 0.58 eV for predicting none, with barriers that were 0.16 eV too low on average, and nearly 0.4 eV on ZnS, ZnTe and CdTe. The difference between two contacts on one III–V crystal was worse than predicting none, and so was that between two nitrides or other such compounds on Si or Ge. On Ge, counting a later comparison, six of the seven contacts that were calculated under 0.35 eV measure 0.49 to 0.60. The ordered alloys, InAs, GaSb, AlSb, AlP, BP, BAs, BeTe, CdSe, the polar faces of CdS, compound contacts on any of these but Si and Ge, hole barriers, interface energies and the effect of changing the face are unchecked.", "properties": {"electron barrier": {"bar": "missed, with an error in a change of 0.42 eV, against a bar of 0.40 and 1.50 for predicting no change, once two partly finished cases are counted", "least_change_taken_as_resolved": "0.45 eV"}}, "failed": {"a barrier's change between two contacts on one III–V crystal": "an error in a change of 0.22 eV, against a bar of 0.40 and 0.17 for predicting no change", "a barrier's change between two nitrides or other such compounds on Si or Ge": "an error in a change of 0.36 eV, against a bar of 0.40 and 0.26 for predicting no change"}}, "notes": ["on this polar face the barrier is rough, as the potential's slope in the semiconductor's middle is followed in a straight line to the face", "every interface is clean and at 0 K; the search lets the outer 3 to 4 Å of each crystal mix, which for a reactive metal can take up most or all of the contact, as that may be only 11 Å thick", "the search is short and can miss the lowest arrangement, and the barriers have no image lowering or band bending", "the k-mesh is shifted to leave out the zone's centre, so states at a band's very edge aren't sampled; a negative barrier means that the Fermi level lies in the band, and its size is rough", "VASP supplied the band edges' small steps from the k-mesh to the true extrema, and the spin–orbit shift", "the search could add or remove outer atoms, so the element that meets the contact needn't be the one that usually ends this face"], "caution": "Some of these results are doubtful; see the notes after them.", "electron_barrier_eV": -0.51, "hole_barrier_eV": 1.93, "hse06_band_gap_eV": 1.41, "interface_energy_J_per_m2": -3.84, "interface_energy_with_no_reservoir_J_per_m2": -3.22, "values_are": "means over the cells", "cells_without_a_result": 0, "barrier_standard_error_eV": 0.14, "barrier_standard_error_is": "from the 0.14 eV by which such a contact's cells usually scatter", "chemical_potentials_against_the_elements_eV": {"Cd": -0.76, "Se": -0.76, "Sr": 0.0}, "cells": [{"contact_face": "(111)", "contact_strains_percent": [0.8, 0.8], "area_angstrom2": 49.1, "formula": "Cd21Se26Sr16", "electron_barrier_eV": -0.51, "hole_barrier_eV": 1.93, "interface_energy_J_per_m2": -3.84, "rough_electron_barrier_at_the_opposite_face_eV": -0.39, "depth_of_the_deepest_atom_whose_bonding_differs_from_the_bulks_angstrom": 3.5, "k_mesh": [4, 4, 1], "largest_force_eV_per_angstrom": 0.065, "relaxation_settled": true, "thickest_mixed_layer_angstrom": 5.9, "contact_atoms": 16, "contact_atoms_over_3.6_angstrom_from_the_semiconductors": 3, "structure_from_the_learned_potential": {"lattice_angstrom": [[0.0, 7.528, 0.0], [-6.519, -3.764, 0.0], [1.11, 4.359, 42.512]], "species": ["Se", "Se", "Sr", "Sr", "Sr", "Se", "Se", "Cd", "Cd", "Cd", "Sr", "Se", "Se", "Se", "Cd", "Cd", "Cd", "Se", "Se", "Se", "Cd", "Cd", "Cd", "Se", "Se", "Se", "Cd", "Cd", "Cd", "Se", "Se", "Se", "Cd", "Cd", "Cd", "Se", "Se", "Se", "Cd", "Cd", "Cd", "Se", "Se", "Se", "Cd", "Cd", "Cd", "Se", "Sr", "Sr", "Sr", "Se", "Se", "Se", "Sr", "Sr", "Sr", "Sr", "Sr", "Sr", "Sr", "Sr", "Sr"], "cartesian_positions_angstrom": [[-1.445, 5.962, -17.219], [-5.88, -1.621, -17.211], [-3.631, 4.646, -15.508], [-5.923, 0.848, -15.229], [-1.424, 0.802, -15.122], [-3.794, -0.539, -13.736], [-5.556, 3.381, -13.657], [-1.5, 3.334, -12.774], [-0.846, 5.969, -11.886], [-2.551, 0.977, -11.619], [-4.352, 5.06, -11.372], [-4.334, -0.009, -9.473], [-6.481, 3.765, -9.415], [-2.254, 3.776, -9.392], [-6.589, -1.23, -8.397], [-2.172, 6.269, -8.368], [-4.359, 2.485, -8.359], [-6.519, -1.255, -5.757], [-2.173, 6.273, -5.757], [-4.346, 2.509, -5.757], [-4.346, 0.0, -4.877], [0.0, 0.0, -4.877], [-2.173, 3.764, -4.877], [-4.346, 0.0, -2.212], [0.0, 0.0, -2.212], [-2.173, 3.764, -2.212], [-6.519, -1.255, -1.332], [-2.173, 6.273, -1.332], [-4.346, 2.509, -1.332], [-6.519, -1.255, 1.332], [-2.173, 6.273, 1.332], [-4.346, 2.509, 1.332], [-4.346, 0.0, 2.212], [0.0, 0.0, 2.212], [-2.173, 3.764, 2.212], [-4.346, 0.0, 4.877], [0.0, 0.0, 4.877], [-2.173, 3.764, 4.877], [-6.519, -1.255, 5.757], [-2.173, 6.273, 5.757], [-4.346, 2.509, 5.757], [-6.436, -1.274, 8.579], [-2.113, 6.212, 8.604], [-4.668, 2.694, 8.261], [-4.236, 0.205, 8.855], [-2.298, 3.561, 8.88], [-6.472, 3.767, 10.136], [-2.822, 1.668, 11.06], [-2.407, -0.905, 12.388], [-0.39, 2.582, 12.405], [-4.777, 2.789, 12.828], [-2.477, 4.094, 14.33], [-4.756, 0.142, 14.33], [-0.447, 0.285, 14.539], [-4.682, -2.251, 16.254], [-0.373, 5.231, 16.255], [-2.619, 1.534, 16.235], [-0.391, 2.763, 19.872], [-2.552, -1.007, 19.969], [-4.727, 2.767, 19.859], [-2.561, 3.976, 23.492], [-4.754, 0.277, 23.448], [-0.361, 0.26, 23.495]]}, "structure_relaxed_in_r2scan": {"lattice_angstrom": [[0.0, 7.528, 0.0], [-6.519, -3.764, 0.0], [1.126, 4.348, 42.562]], "species": ["Se", "Se", "Sr", "Sr", "Sr", "Se", "Se", "Cd", "Cd", "Cd", "Sr", "Se", "Se", "Se", "Cd", "Cd", "Cd", "Se", "Se", "Se", "Cd", "Cd", "Cd", "Se", "Se", "Se", "Cd", "Cd", "Cd", "Se", "Se", "Se", "Cd", "Cd", "Cd", "Se", "Se", "Se", "Cd", "Cd", "Cd", "Se", "Se", "Se", "Cd", "Cd", "Cd", "Se", "Sr", "Sr", "Sr", "Se", "Se", "Se", "Sr", "Sr", "Sr", "Sr", "Sr", "Sr", "Sr", "Sr", "Sr"], "cartesian_positions_angstrom": [[-1.458, 5.936, -17.279], [-5.878, -1.625, -17.293], [-3.658, 4.603, -15.567], [-5.876, 0.861, -15.323], [-1.426, 0.761, -15.135], [-3.825, -0.572, -13.794], [-5.547, 3.36, -13.649], [-1.518, 3.359, -12.986], [-0.942, 5.971, -11.896], [-2.443, 0.977, -11.641], [-4.346, 5.082, -11.379], [-4.343, -0.003, -9.436], [-6.462, 3.789, -9.354], [-2.238, 3.763, -9.368], [-6.553, -1.22, -8.419], [-2.17, 6.272, -8.418], [-4.346, 2.493, -8.385], [-6.519, -1.255, -5.757], [-2.173, 6.273, -5.757], [-4.346, 2.509, -5.757], [-4.346, 0.0, -4.877], [0.0, 0.0, -4.877], [-2.173, 3.764, -4.877], [-4.346, 0.0, -2.212], [0.0, 0.0, -2.212], [-2.173, 3.764, -2.212], [-6.519, -1.255, -1.332], [-2.173, 6.273, -1.332], [-4.346, 2.509, -1.332], [-6.519, -1.255, 1.332], [-2.173, 6.273, 1.332], [-4.346, 2.509, 1.332], [-4.346, 0.0, 2.212], [0.0, 0.0, 2.212], [-2.173, 3.764, 2.212], [-4.346, 0.0, 4.877], [0.0, 0.0, 4.877], [-2.173, 3.764, 4.877], [-6.519, -1.255, 5.757], [-2.173, 6.273, 5.757], [-4.346, 2.509, 5.757], [-6.417, -1.281, 8.524], [-2.088, 6.208, 8.533], [-4.649, 2.687, 8.269], [-4.212, 0.19, 8.874], [-2.27, 3.565, 8.888], [-6.527, 3.792, 10.08], [-2.787, 1.639, 11.046], [-2.437, -0.895, 12.505], [-0.417, 2.598, 12.51], [-4.769, 2.783, 12.805], [-2.501, 4.097, 14.344], [-4.775, 0.163, 14.345], [-0.431, 0.277, 14.545], [-4.71, -2.229, 16.323], [-0.405, 5.247, 16.321], [-2.614, 1.532, 16.308], [-0.404, 2.765, 19.901], [-2.566, -0.998, 19.98], [-4.73, 2.77, 19.892], [-2.553, 4.021, 23.517], [-4.736, 0.25, 23.451], [-0.367, 0.236, 23.486]]}}], "notes_on_the_results": {"notes": ["in cell 1 the two interfaces together are rich in the semiconductor's anions, as the search could choose among a face's endings and add atoms; a real contact with fewer to draw on could have another barrier", "at electron barriers under 0.16 eV the Fermi level is inside r²SCAN's own conduction band, whose electrons may hold the barrier up", "in its cell the two crystals have mixed, so the interface isn't abrupt: the barrier there is that of the mixed layer found, and not of the contact's own crystal and face, and the interface energy includes the heat of that reaction, as far as this thin cell and short search let it go", "the search could add or remove atoms at the chemical potentials given, as if from a reservoir, and the interface energy includes what that gained; had the two crystals been their only source, with pure elements left over, the same cells would give −3.22 J/m², or less if those elements reacted in turn", "the calculated gap is 0.2 to 0.4 eV narrower than the measured one"]}, "run_times": ["structure search with the learned potential PET-MAD (63 atoms): 502 s on 16 vCPUs (AMD EPYC).", "r²SCAN relaxation in our DFT code (63 atoms): 70 s on 16 vCPUs (AMD EPYC).", "r²SCAN single point in our DFT code (63 atoms): 206 s on 16 vCPUs (AMD EPYC)."]}